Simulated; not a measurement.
{"formula": "CsRhPbH6", "space_group": "P3m1", "property": "band gap", "method": {"name": "HSE06, without phonons or spin–orbit coupling, but for the values that name the coupling", "program": "dft", "known_error": "In our tests on 13 compounds of Ru, Rh or Os without moments, to which it gave under 2.3 eV, HSE06's gap was always wider than the measured one, by 0.35 eV on average."}, "notes": ["If this gap lies between the filled and the empty d levels of Rh, excitations within that shell can absorb light far below it.", "HSE06's band edges were sought on its k-mesh, at points where the ground state's bands lie at or near their edges, and where its own levels pointed to a narrower gap. So a place that symmetry doesn't fix is usually taken from those bands, and is only rough.", "The change that spin–orbit coupling makes to the gap is from HSE06 made self-consistent with it.", "Coordinates of k are in the reciprocal axes of the conventional cell."], "structure": {"cell": {"a": 5.154, "c": 6.13}, "sites": [["Cs", "1a", 0, 0, 0], ["Rh", "1b", "1/3", "2/3", 0.4228], ["Pb", "1c", "2/3", "1/3", 0.5305], ["H", "3d", 0.183, 0.817, 0.5734], ["H", "3d", 0.485, 0.515, 0.257]], "relaxed_in": "r²SCAN", "starting_structure": "a calculated one from the Alexandria database"}, "values": {"band_gap_eV": 2.78, "gap_type": "indirect", "valence_top_at": "near k = (0.22, 0.22, 0)", "conduction_bottom_at": "L", "least_direct_gap_eV": 3.03, "least_direct_gap_at": "near k = (0, 0.49, 0.22)", "band_gap_with_spin_orbit_eV": 2.67, "least_direct_gap_with_spin_orbit_eV": 2.93}, "ground_state": {"method": "r²SCAN", "program": "dft", "energy_above_hull_meV_per_atom": 44, "band_gap_eV": 2.2, "band_gap_with_spin_orbit_eV": 2.11, "magnetic_order": "none"}, "run_times": {"this_property": ["HSE06 single point with band energies, 2 runs (9 atoms): 11 s (36 k-points, bands at 3 k-points) and 24 s (100 k-points, bands at 6 k-points) on 16 vCPUs.", "HSE06+SOC single point with band energies (9 atoms, 36 k-points, bands at 3 k-points): 2.3 min on 16 vCPUs (Intel Xeon).", "Together these used 46 vCPU-minutes."]}}